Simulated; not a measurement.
{"formula": "Mg3Mn2Al18", "space_group": "Fd-3m", "property": "surface energy and work function", "of": {"face": "(1 0 0)", "terminations": ["4 Al, with Al at 0.67 Å beneath it as cut", "2 Al, with MgAl4 at 0.70 Å beneath it as cut"]}, "method": {"name": "r²SCAN on a slab", "program": "dft", "known_error": "In our r²SCAN tests on four faces of Fe and Ni, work functions were 0.25 to 1.0 eV too low, and Fe's mean surface energy matched measurement; other magnets' are untested."}, "notes": ["The slab was started in the crystal's magnetic order, and no other was tried at the face.", "The surface stress is rough: in our test on one face of a metal, it went from 0.8 to 1.9 N/m with the mesh and the thickness.", "The moments are sizes, for each element's outermost atoms, however deep those lie. Each is within a sphere whose radius is about 0.4 of its atom's shortest bond, so a change in that bond at the face changes the value by that alone.", "The cut breaks 25.1 Al–Al (2.70 to 2.89 Å), 19.3 Mg–Al (3.09 to 3.20 Å), 5.8 Mn–Al (2.55 to 2.77 Å) and 1.9 Mg–Mg (3.12 Å) bonds per nm², for the two new faces together.", "The slab's two sides differ, so its energy and stress are their means, and any pair of numbers is in the order of the terminations.", "The slab is bare and stoichiometric. A learned potential (PET-OMat) chose its cut and starting positions, from which r²SCAN relaxed it, with its middle held. A reconstruction may have been missed, and no other thickness was tried.", "The remaining notes are on the crystal's structure and ground state.", "r²SCAN can give a metal moments that are too large, or that the real one lacks, and can choose the wrong order."], "structure": {"origin_choice": 2, "cell": {"a": 14.394}, "sites": [["Mg", "8a", 0.125, 0.125, 0.125], ["Mg", "16c", 0, 0, 0], ["Mn", "16d", 0.5, 0.5, 0.5], ["Al", "48f", 0.488, 0.125, 0.125], ["Al", "96g", 0.0582, 0.0582, 0.326]], "relaxed_in": "r²SCAN", "starting_structure": "a calculated one from the Materials Project", "slab": {"atoms": 92, "thickness_A": 14.4, "surface_cell": {"a": 10.18, "b": 10.18, "gamma": 90.0}}}, "values": {"mean_surface_energy_J_per_m2": 1.04, "work_function_eV": [4.16, 4.26], "mean_tensile_surface_stress_averaged_over_directions_N_per_m": 2.2, "outer_atoms_move_out_from_slab_middle_A": [{"Al": -0.04}, {"Al": 0.0}], "moment_within_spheres_of_topmost_atoms_μB": [{"Mn": 2.85}, {"Mn": 2.2}], "their_moment_within_spheres_in_the_crystal_μB": [{"Mn": 2.29}, {"Mn": 2.29}]}, "ground_state": {"method": "r²SCAN", "program": "dft", "energy_above_hull_meV_per_atom": 0, "magnetic_order": "ferromagnetic"}, "notes_on_the_results": {"notes": ["Another cut of this face gives 1.04 J/m², as the mean of its two sides."]}, "run_times": {"this_property": ["The learned potential PET-OMat, first guess at the structure, which DFT may not use (46 atoms): 7 s on 4 vCPUs (Intel Xeon).", "The learned potential PET-OMat, screening and relaxations of candidate slabs, 4 runs: from 55 s (at most 96 atoms, 1 face) to 4.0 min (at most 200 atoms, 5 faces) on 16 vCPUs, summing to 8.2 min.", "r²SCAN relaxation in a fixed cell, 6 runs (92 atoms, spin-polarised, cell with vacuum, 5 steps): from 1.9 min (16 k-points) to 5.0 min (12 k-points) on 16 vCPUs (AMD EPYC), summing to 18 min.", "r²SCAN single point, 9 runs (spin-polarised): from 2.0 min (46 atoms, 288 k-points) to 4.9 min (92 atoms, 24 k-points, cell with vacuum) on 16 vCPUs (AMD EPYC), summing to 29 min.", "Together these used 15 vCPU-hours.", "These runs were for 6 cuts of its faces together."]}}